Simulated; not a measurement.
{"title": "Diffusion of Sc through CsCl-type RuSi, by Ru vacancies", "series": ["Guests in CsCl-type RuSi, on the Ru site", "Sc in silicides, on a metal's site"], "method": "Plane-wave PAW DFT in our DFT code, in a neutral periodic cell of the ideal crystal, of fixed size, at 0 K, with no zero-point energy or spin–orbit coupling. The learned potential PET-OMat-S 1.0 proposed starting structures, and gives none of the values. r²SCAN relaxed them with quicker settings: a 2×2×2 k-mesh, a smearing of 0.2 eV, coarser grids, larger cores for a host's late metals, and plane waves that fade out around 390 eV. r²SCAN's energies are single points at those structures, on a 6×6×6 mesh (interpolated from a coarser one) with that cutoff at 450 eV and a search for lower electronic and magnetic states, and are extrapolated from a smearing of 0.1 eV to none. PBEsol, RPBE and optB86b-vdW gave single points on the coarse mesh, with spin only where r²SCAN has moments and with those structures stretched to each one's own lattice, and take r²SCAN's correction for the mesh.", "search": "The potential found 12 forms and tried 55 paths between them. r²SCAN then made 17 relaxations, screened the saddles that could matter by single points, and made 12 climbing-image elastic bands, from bent starts. No saddle's vibrations were calculated. The search allows one vacancy, within 5.3 Å of the guest, and at most one host atom on a wrong site, so it leaves out clusters of vacancies. This is diffusion through the perfect lattice, while in a real film grain boundaries are often much faster.", "definitions": "The migration barrier is the highest saddle of the lowest path found on which the guest can travel without end, over the defect's lowest form. The pair has to travel as a whole, so the vacancy must also get round the guest, or leave it and come back. A binding energy is positive where the two attract. The activation energies are the highest saddle over the lone guest on its site, with and without the cost of making the vacancy, and hold at low temperature while few guests are paired. But where a vacancy costs less than the binding energy, most guests on these sites are paired in equilibrium, so the one with equilibrium vacancies counts from the pair, and equals the migration barrier. Clusters aren't allowed for. A guest that prefers another sort of site has to pay that difference too. A removed host atom goes to a reservoir at either of two limits. Each is where the host meets that pure element (hexagonal close-packed Ru; diamond-cubic Si) or, if that comes first, where the other element's vacancies cost nothing. Each method has its own limits, which are named as in r²SCAN. These are outer bounds, which ignore antisites, the host's other compounds and any that the guest would form. A relaxation volume is by how much the defect would swell a free crystal, and directions are on the conventional cell's three axes.", "known_errors": "Against measurements, the main method's activation energies with equilibrium vacancies, taken at a pure element's chemical potential or midway between the two and not at these records' narrower limits, were 51% off on average (2.25 eV, and at worst 101% too high, for Mo in MoSi₂) for 10 cases in TiC, ZrC, NbC, NiAl, MoSi₂, TiSi₂, CoSi₂ and TiN, and 9 were too high. That misses our mark for the values. The other functionals erred alike. The cell's size and the search's limits explain a part. The rest, which wasn't tested, is probably that real samples are off stoichiometry, and diffuse by clusters of defects or along boundaries. So diffusion in a real film may be many decades faster. The barrier wasn't checked apart from the other terms. In tests, a final mesh 1.6 times as dense moved 9 barriers by 0.01 eV on average (0.4% of their size, and 0.03 eV at most), and 21 vacancies' formation energies by 0.03 eV on average (1.4% of their size, and 0.13 eV at most). Cells of twice the size moved 14 barriers by 0.09 eV on average (3.0% of their size, and 0.39 eV at most), and 12 vacancies' formation energies by 0.07 eV on average (2.3% of their size, and 0.29 eV at most). VASP in our DFT code's place moved 7 barriers by 0.01 eV on average (0.3% of their size, and 0.02 eV at most), and 4 vacancies' formation energies by 0.01 eV on average (0.3% of their size, and 0.02 eV at most). The search can miss a lower path or form. Of 53 routes that a test searched again, twice as hard and with other potentials, 4 ended with a saddle or a resting form over 0.1 eV lower, and 2 with one that much higher, by up to 23% of the barrier. Binding energies are less sure in proportion. The denser mesh moved 7 of them by 0.03 eV on average (9% of their size, and 0.06 eV at most), and the larger cells moved 10 by 0.04 eV (10%, and 0.14 eV at most).", "doubts": ["Some of these results are doubtful; see the notes after them."], "host": {"name": "CsCl-type RuSi", "structure": "CsCl type", "space_group": "Pm-3m (221)", "r²SCAN lattice constants, Å": [2.914, 2.914, 2.914], "r²SCAN bulk modulus, GPa": 279, "supercell": "108 sites, at least 12.36 Å from their images", "formation energy, eV per atom": {"r²SCAN": -0.65, "PBEsol": -0.71, "RPBE": -0.6, "optB86b-vdW": -0.59}, "r²SCAN mean Bader charges, e": {"Ru": -0.78, "Si": 0.78}, "r²SCAN chemical potentials, in eV from the pure elements'": {"Si-rich": {"Ru": -1.3, "Si": 0.0}}}, "values": {"migration barrier, eV": {"r²SCAN": 3.54, "PBEsol": 3.73, "RPBE": 3.31, "optB86b-vdW": 3.48}, "vacancy's formation energy, eV": {"against pure Ru": {"r²SCAN": 1.98, "PBEsol": 2.03, "RPBE": 1.86, "optB86b-vdW": 1.89}, "Ru-rich (where Si vacancies cost nothing)": {"PBEsol": 1.52, "RPBE": 1.13, "optB86b-vdW": 1.31}, "Si-rich": {"r²SCAN": 0.68, "PBEsol": 0.6, "RPBE": 0.66, "optB86b-vdW": 0.71}}, "activation energy with equilibrium vacancies, eV": {"Ru-rich (where Si vacancies cost nothing)": {"r²SCAN": 4.06, "PBEsol": 4.88, "RPBE": 4.06, "optB86b-vdW": 4.4}, "Si-rich": {"r²SCAN": 3.79, "PBEsol": 3.96, "RPBE": 3.59, "optB86b-vdW": 3.8}}, "binding energy of the lowest pair, eV": {"r²SCAN": 0.43, "PBEsol": 0.38, "RPBE": 0.38, "optB86b-vdW": 0.39}, "activation energy at a fixed concentration of vacancies, eV": {"r²SCAN": 3.11, "PBEsol": 3.36, "RPBE": 2.93, "optB86b-vdW": 3.09}, "r²SCAN binding energy of a pair 5.05 Å apart, eV": 0.36, "the path's highest hop that moves the guest": {"in which": "an atom of Si moves 2.49 Å and the guest moves 2.34 Å", "its top over the lowest pair, eV": {"r²SCAN": 2.37, "PBEsol": 2.37, "RPBE": 2.28, "optB86b-vdW": 2.42}}, "directions": "That barrier is for travel in all three dimensions."}, "rates": {"about": "Each is log₁₀ of a rate in s⁻¹, as ν exp(−E/kT) with that functional's energy. ν is 4.3 THz, the frequency in a sine-shaped well of the limiting hop's r²SCAN height, length and mass. That leaves out the entropy and the number of equivalent hops, which can add two or more decades, and an error of 0.1 eV is 0.75 decades at 400 °C.", "one pair's passages over the highest saddle": {"100 °C": {"r²SCAN": -35.1, "PBEsol": -37.8, "RPBE": -32.1, "optB86b-vdW": -34.3}, "400 °C": {"r²SCAN": -13.9, "PBEsol": -15.3, "RPBE": -12.2, "optB86b-vdW": -13.4}, "800 °C": {"r²SCAN": -4.0, "PBEsol": -4.9, "RPBE": -2.9, "optB86b-vdW": -3.7}}}, "the lowest form, in r²SCAN": {"form": "The guest is on a site of Ru, 0.11 Å from its centre. Empty site: Ru (4.0 Å from the guest).", "guest's nearest atoms' distances, Å": {"Si": [2.63, 2.63, 2.64, 2.64, 2.64, 2.64, 2.69, 2.69], "Ru": [2.85, 2.86, 2.89, 2.9, 2.97, 2.99]}, "guest's Bader charge, e": 1.42, "guest's Bader volume, Å³": 9.1, "guest's moment, μB": 0.0, "relaxation volume, Å³": 3.0, "atoms around the guest (x y z from it, Å)": "Si 1.59 1.38 1.58; Si 1.58 -1.40 1.58; Si -1.61 1.53 1.44; Si 1.44 1.52 -1.61; Si -1.60 -1.54 1.43; Si 1.44 -1.53 -1.61; Si -1.59 1.48 -1.59; Si -1.58 -1.49 -1.59; Ru 2.85 -0.01 -0.10; Ru -0.08 -0.01 2.86; Ru -0.10 2.89 -0.10; Ru -0.10 -2.89 -0.10; Ru -2.97 0.00 -0.09; Ru -0.09 0.00 -2.99"}, "the highest saddle, in r²SCAN": {"on a hop in which": "an atom of Ru moves 2.92 Å", "guest's nearest atoms' distances, Å": {"Si": [2.64, 2.65, 2.71, 2.73, 2.73, 2.75, 2.8, 2.82], "Ru": [2.73, 2.74, 2.9, 3.03, 3.16, 3.17]}, "guest's Bader charge, e": 1.46, "guest's Bader volume, Å³": 9.5, "guest's moment, μB": 0.0, "relaxation volume, Å³": 12.7, "atoms around the guest (x y z from it, Å)": "Si 1.82 -1.46 1.25; Si -1.25 -1.45 -1.82; Si 1.82 1.60 1.22; Si -1.22 1.60 -1.83; Si -1.37 1.98 1.29; Ru -2.69 0.09 -0.44; Ru 0.44 0.06 2.70; Si 1.68 -1.38 -1.69; Si -1.97 -0.29 1.97; Si 1.66 1.55 -1.67; Ru 0.34 -2.86 -0.35; Ru 0.27 3.01 -0.29; Ru 3.15 0.11 -0.25; Ru 0.24 0.10 -3.16"}, "path": {"about": "Energies here are r²SCAN's with the quicker settings, over form A, which is the lowest with the final ones. These hops can be repeated without end, and each round advances the guest by 2.06 Å along [1 1 0] on average.", "forms": {"A": {"energy, eV": 0.0, "form": "The guest is on a site of Ru, 0.11 Å from its centre. Empty site: Ru (4.0 Å from the guest)."}, "B": {"energy, eV": 0.05, "form": "The guest is on a site of Ru, 0.31 Å from its centre. Empty site: Ru (4.7 Å from the guest)."}, "C": {"energy, eV": 0.59, "form": "The guest is on a site of Si, 0.14 Å from its centre. Empty or shared site: Ru (2.4 Å from the guest). An atom of Si (2.7 Å from the guest) stands on a site of Ru."}}, "hops": [{"from": "A", "to": "B", "in which": "an atom of Ru moves 2.92 Å", "top, eV": 3.33}, {"from": "B", "to": "A", "in which": "an atom of Ru moves 2.92 Å", "top, eV": 3.33}, {"from": "A", "to": "C", "in which": "an atom of Si moves 2.49 Å and the guest moves 2.34 Å", "top, eV": 2.17}, {"from": "C", "to": "C", "in which": "an atom of Si moves 2.49 Å and an atom of Si moves 2.49 Å", "top, eV": 1.43}, {"from": "C", "to": "A", "in which": "an atom of Si moves 2.49 Å and the guest moves 2.34 Å", "top, eV": 2.17}]}, "notes_on_the_results": {"doubts": ["In r²SCAN the guest and a vacancy on the Ru sites still attract by 0.36 eV when 5.05 Å apart. If that comes from the cell's size, that site's solution, binding and activation energies are off by up to as much.", "A host atom's hop limits the path, and atoms can take wrong sites well under its top. Cycles with two host atoms on wrong sites weren't tried, so the barrier is an upper bound."]}, "run_times": ["r²SCAN relaxation of the perfect supercell, in our DFT code (108 atoms): 90 s on 16 vCPUs (Intel Xeon).", "r²SCAN single points at the full cutoff, on the fine mesh with a search for lower electronic states, and on the coarse mesh, in our DFT code, 7 runs (107 to 108 atoms): 41 to 54 s each on one H100.", "single points in PBEsol, RPBE, optB86b-vdW, in our DFT code, 4 runs (107 to 108 atoms): 10 to 27 s each on one H100.", "relaxations of a reference crystal or molecule in each functional, in our DFT code, 8 runs (2 to 8 atoms): 6 to 20 s each on 8 vCPUs (AMD EPYC).", "a search for forms and paths with the learned potential PET-OMat-S 1.0, which only proposes structures (107 atoms): 894 s on 8 vCPUs (AMD EPYC).", "a stretch of the search for the lowest path, which is many r²SCAN relaxations and elastic bands, in our DFT code (107 atoms): 392 s on one H100.", "a search for single sites' forms with the learned potential PET-OMat-S 1.0, which only proposes structures, 2 runs (107 to 108 atoms): 45 to 286 s each on 4 vCPUs (AMD EPYC, Intel Xeon).", "r²SCAN relaxations of one site, in our DFT code, 2 runs (107 to 108 atoms): 37 to 61 s each on 8 vCPUs (AMD EPYC, AMD EPYC 9755)."]}